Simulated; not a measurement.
{"formula": "YPtAl3", "space_group": "Pnma", "property": "orbital make-up of the electronic states", "method": {"name": "r²SCAN, with Löwdin's projections of the states", "program": "our DFT code", "known_error": "In our tests on 61 crystals, our DFT code and VASP agreed within 0.05 eV on a centre and 1 point on a share nine times in ten, but another choice of orbitals often changes a share by 10 to 60% of itself, and typically moves a centre by 0.1 eV, or by 0.3 for an early metal's d and 0.7 for a metal's p."}, "notes": ["Our DFT code projects the states on free atoms' orbitals, made orthogonal by Löwdin's method, and our own script averages over energy, so counts and shares are approximate.", "A shell's centre is the mean energy of the middle 80% of its filled states, over all its element's atoms, and its marks are the means around their 10% and 90% points. Its count includes its share of the bonds, so a formally empty shell has one too.", "Energies are from the Fermi level, and states are counted down to −12 eV, or −17 for Y 4d and Al 3p. A shell may have gaps between its marks, so its centre is a mean and needn't be a level. Weight in a distant band can pull a mark far out, and the centre too.", "Densities of states are of both spins, and are converged to about 5%, except beside narrow peaks and in dips. Those at the Fermi level are averaged over about 0.1 eV, so beside a steep edge they take in its tail.", "The rest of the states lies in shells that aren't named, such as most elements' outer s, or in no orbital, as between the atoms. Most metals' empty p shells aren't projected on, so their neighbours' counts and shares take in part of that weight.", "The d shell of Y is wide enough to take in part of the neighbours' states, so its weight in the filled states and at the Fermi level can be too high.", "These states are calculated without spin–orbit coupling, which would split Pt 5d."], "values": {"filled_shells": {"Y 4d": {"electrons_per_atom": 2.2, "centre_eV": -2.03, "lower_mark_eV": -6.0, "upper_mark_eV": -0.2}, "Pt 5d": {"electrons_per_atom": 9.0, "centre_eV": -4.66, "lower_mark_eV": -6.1, "upper_mark_eV": -2.6}, "Al 3p": {"electrons_per_atom": 2.2, "centre_eV": -3.43, "lower_mark_eV": -7.5, "upper_mark_eV": -0.7}}, "states_at_the_fermi_level_per_eV_per_atom": 0.35, "mean_states_per_eV_per_atom_in_ranges_from_the_fermi_level": {"−1.5 to 0 eV": 0.48, "−0.3 to 0 eV": 0.47, "0 to 0.3 eV": 0.34, "0 to 1.5 eV": 0.28}, "shares_at_the_fermi_level_percent": {"Y 4d": 41, "Al 3p": 39, "Pt 5d": 9, "the rest": 12}, "states_at_the_fermi_level_per_eV_per_atom_of_its_element": {"Y 4d": 0.72, "Pt 5d": 0.16, "Al 3p": 0.23}}, "structure": {"cell": {"a": 8.309, "b": 4.175, "c": 10.867}, "sites": [["Y", "4c", 0.1879, 0.25, 0.0136], ["Pt", "4c", 0.1035, 0.25, 0.3559], ["Al", "4c", 0.059, 0.25, 0.586], ["Al", "4c", 0.3556, 0.25, 0.7184], ["Al", "4c", 0.389, 0.25, 0.2968]], "relaxed_in": "r²SCAN", "starting_structure": "a calculated one from the Alexandria database"}, "ground_state": {"method": "r²SCAN", "program": "our DFT code", "energy_above_hull_meV_per_atom": 62, "magnetic_order": "none"}, "notes_on_the_results": {"notes": ["Within 1.5 eV of the Fermi level the density of states, per eV and atom and averaged over about 0.1 eV, is highest (0.63) at −1.35 eV. It stays above half of that from −2.23 to +0.58 eV, which reaches beyond those 1.5 eV. Within 1.5 eV of the Fermi level it is lowest (0.22) at +1.40 eV."]}, "run_times": {"this_property": ["Our DFT code, r²SCAN single point with density of states (20 atoms, 180 k-points, 768-point k-mesh for the density of states): 94 s on 16 vCPUs (Intel Xeon)."]}}